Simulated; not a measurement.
{"formula": "Cs3Ba2NpS6", "space_group": "C2/m", "property": "effective masses", "method": {"name": "r²SCAN+rVV10 without spin–orbit coupling or phonons, as the bare bands' conductivity masses, averaged over each edge's carriers at 300 K", "program": "The DFT code and BoltzTraP2 26.3.1"}, "notes": ["A carrier's mass is the harmonic mean over directions.", "The distance to the next band is the least at one k-point, among the states within 0.1 eV of the edge.", "The moments are held in their order, which a real crystal may have lost at 300 K. Another order, even of nearly the same energy, can halve or double a heavy mass.", "Values are capped at 50 mₑ. A heavier mass is only rough, and the interpolation's noise can make it far too light.", "In reality an actinide's 5f bands are much changed by spin–orbit coupling and by correlation, which are left out, so the figures for any edge that is made of them are only a rough guide.", "The remaining notes are on the crystal's structure and ground state.", "A partly filled 5f shell has several states in r²SCAN, and a calculation can end in one that is up to 0.1 eV per atom above the lowest, with another gap and another ranking of the magnetic orders.", "The ground state's moments on neptunium are the spins alone, without the orbital moments that spin–orbit coupling brings. The real moments on neptunium, and their order, may be quite different, or they may vanish.", "r²SCAN puts the filled 5f levels of neptunium too high and the empty ones too low, so the real gap may be much wider than r²SCAN's.", "r²SCAN+rVV10 can choose the wrong magnetic order, or give one to a crystal that really has none."], "caution": "Some of these results are doubtful; see the notes after them.", "structure": {"cell": {"a": 7.662, "b": 13.204, "c": 8.337, "beta": 107.69}, "sites": [["Cs", "2a", 0, 0, 0], ["Cs", "4g", 0, 0.3243, 0], ["Ba", "4h", 0, 0.1656, 0.5], ["Np", "2d", 0, 0.5, 0.5], ["S", "4i", 0.2821, 0, 0.6955], ["S", "8j", 0.206, 0.3574, 0.6904]], "relaxed_in": "r²SCAN+rVV10", "starting_structure": "a calculated one from the Alexandria database"}, "values": {"electron_mass_mₑ": 6.8, "electron_masses_by_direction_mₑ": {"along a": 2.5, "along b": 36, "normal to the ab plane": 47}, "electron_density_of_states_mass_mₑ": 7.3, "effective_density_of_conduction_states_at_300_K_per_cm3": 4.9e+20, "distance_to_the_next_conduction_band_of_its_spin_eV": 0.0, "hole_mass_mₑ": 10, "hole_masses_by_direction_mₑ": {"along a": 3.5, "normal to the ab plane": "over 50", "along b": "over 50"}, "hole_density_of_states_mass_mₑ": 9.2, "effective_density_of_valence_states_at_300_K_per_cm3": 7e+20, "distance_to_the_next_valence_band_of_its_spin_eV": 0.21}, "ground_state": {"method": "r²SCAN+rVV10", "program": "dft", "energy_above_hull_meV_per_atom": 4, "magnetic_order": "antiferromagnetic", "kind_of_order_is_decided_in_this_method": false}, "notes_on_the_results": {"notes": ["Holes: 3.46 mₑ along a, 360 normal to the ab plane and 360 along b, with a harmonic mean of 10.2. Their density-of-states mass, with all bands and valleys, is 9.19 mₑ. At the edge's own wavevector, the next band of its spin lies 0.33 eV lower. Among the states within 0.1 eV of the edge, that vertical distance falls to about 0.21 eV.", "The gap of these bands, 0.81 eV, is well under HSE06's, 1.81, so their edges may be other states than the real ones, or have other shapes.", "The magnetic cell is twice as large as the crystal's primitive cell. That folds the bands, so the next band can be the same one, brought from another wavevector.", "The remaining notes are on the crystal's structure and ground state.", "The magnetic order is undecided, since the lowest states are too close to rank with confidence. The spins lie 7.6 Å or more apart and hardly couple, so they would be paramagnetic at all but the lowest temperatures.", "The gap depends on the order: in r²SCAN+rVV10 and on the same k-points, another state, with a net moment of 2.0 μB per formula unit, has a gap that is 0.13 eV narrower."], "on_the_method": {"known_error": "We have no test on magnets or on bands as narrow as its electrons' and holes', whose masses depend strongly on the functional, and whose real carriers often hop as small polarons."}}, "run_times": {"this_property": ["r²SCAN+rVV10 single point with band energies, 5 runs (24 atoms, 60 k-points, spin-polarised): from 61 s (bands at 24 k-points) to 10 min (bands at 320 k-points) on 16 vCPUs, summing to 19 min.", "BoltzTraP2, band interpolation and Boltzmann transport (24 atoms, 12 bands, 156 irreducible k-points): 4 s on 4 vCPUs (Intel Xeon).", "Together these used 5.0 vCPU-hours."]}}